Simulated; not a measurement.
{"formula": "TaTe2", "space_group": "P-3m1", "property": "one free layer's structure and bands, and the energy to peel it off the crystal", "method": {"name": "r²SCAN+rVV10", "program": "dft", "known_error": "Layers with moments or a Hubbard U are all but untested against measurement, and in our tests of r²SCAN+rVV10 on others its exfoliation energies lay within the wide scatter of measurements for three crystals and 35% under the one measurement for a fourth, and of gapless layers only graphene has been compared, whose work function it put 0.3 eV too low."}, "notes": ["The layer's values leave out spin–orbit coupling.", "r²SCAN can give a metal moments that the real one lacks, so the layer's may be false, and so may the bands that it has with them.", "The shortest contact between the crystal's layers is Te–Te.", "The layer was relaxed with about 14 Å of vacuum between its images, keeping its symmetry, and wasn't tested for distortions or unstable vibrations. Its cell is converged to about 0.3% by its stress, with any steps made between relaxations in fixed cells.", "The space group and the ground state are the bulk crystal's, as are the sizes of the errors in the later notes, though their warnings about the method hold for the layer too."], "caution": "Some of these results are doubtful; see the notes after them.", "values": {"exfoliation_energy_meV_per_Å2": 24.1, "exfoliation_energy_meV_per_atom": 95, "layer_band_gap_eV": 0.0, "layer_states_at_fermi_level_per_eV_per_atom": 0.48, "layer_work_function_eV": 4.5, "layer_magnetic_order": "ferromagnetic", "layer_net_moment_μB_per_formula_unit": 0.35, "layer_thickness_between_outermost_nuclei_Å": 3.59, "layer_strain_when_freed_percent": 0.0, "layer_spacing_in_the_crystal_Å": 6.91, "shortest_contact_between_layers_Å": 3.95}, "structure": {"free_layer": {"layer_group_in_its_standard_setting": "p-3m1", "cell": {"a": 3.701, "b": 3.701, "gamma": 120.0}, "columns": ["element", "x", "y", "height_Å", "moment_within_its_sphere_μB"], "atoms": [["Ta", 0.0, 0.0, 0.0, 0.24], ["Te", 0.3333, 0.6667, -1.797, -0.01], ["Te", 0.6667, 0.3333, 1.797, -0.01]], "relaxed_in": "r²SCAN+rVV10"}, "bulk_crystal": {"cell": {"a": 3.701, "c": 6.912}, "sites": [["Ta", "1a", 0, 0, 0], ["Te", "2d", "1/3", "2/3", 0.2597]], "relaxed_in": "r²SCAN+rVV10", "starting_structure": "a calculated one from the Alexandria database"}}, "ground_state": {"method": "r²SCAN+rVV10", "program": "dft", "energy_above_hull_meV_per_atom": 39, "magnetic_order": "none"}, "notes_on_the_results": {"notes": ["Unlike the crystal, the free layer has moments, from a start with parallel spins, which alone was tried.", "The remaining notes are on the crystal's structure and ground state.", "The crystal lies 39 meV per atom above another structure of this formula, one from the Materials Project in space group C2/m."]}, "run_times": {"this_property": ["r²SCAN+rVV10 single point, 8 runs (3 atoms): from 7 s (225 k-points, cell with vacuum) to 35 s (2,250 k-points) on 4 vCPUs (AMD EPYC), summing to 2.1 min.", "r²SCAN+rVV10 single point (3 atoms, 2,250 k-points): 14 s on 16 vCPUs (AMD EPYC).", "r²SCAN+rVV10 relaxation in a fixed cell, 2 runs (3 atoms, 225 k-points, spin-polarised, cell with vacuum, 4 steps): 8 to 9 s each on 16 vCPUs (AMD EPYC).", "r²SCAN+rVV10 single point with band energies (3 atoms, 225 k-points, bands at 115 k-points, spin-polarised, cell with vacuum): 10 s on 16 vCPUs (AMD EPYC).", "Together these used 20 vCPU-minutes."]}}